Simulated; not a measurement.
{"formula": "Sc2RuRh", "space_group": "P4/mmm", "property": "optical response and colour of a metal", "method": {"name": "r²SCAN", "program": "dft", "known_error": "In our tests on 21 metals, its reflectance near 633 nm missed the measured one by 4 percentage points in the median, but by 19 to 28 in copper, TiN and AuAl₂, and in an earlier test by 38 in VN."}, "notes": ["The spectrum is that of independent particles, without local fields or spin–orbit coupling. The free electrons' damping isn't calculated, but taken as 0.1 eV. The transitions between bands are smeared by 0.1 eV, and their lifetimes, which would smooth peaks and dips, are left out.", "A reflectance is a flat surface's at normal incidence, and the colour is that of its mirror reflection in daylight. They and ε are means over polarisations. The film is free-standing and has that mean ε, and the sunlight is AM1.5G. The sphere is far smaller than the wavelength, and a value for a range is a mean over photon energy. The dip is the lowest clear local minimum from 390 to 750 nm, and its place is only rough.", "The lowest plasmon is taken as the first energy at which ε₁ rises through zero with an ε₂ under 2, or under 5 if that zero is sharp. The strongest peak of energy loss can lie far higher. Over 8 eV ε₁ often grazes zero, so the plasmon can be many eV wide, and another zero could have counted. Its energy hasn't been tested against measurement."], "values": {"unscreened_plasma_energy_of_free_electrons_eV": 5.99, "least_unscreened_plasma_energy_over_polarisations_eV": 5.93, "polarisation_of_plasmon_and_onset": "none, as they are those of the mean ε", "lowest_plasmon_eV": 10.93, "interband_onset_eV": null, "reflectance_percent": {"450 nm": 37, "550 nm": 40, "633 nm": 45, "650 nm": 46}, "permittivity_at_633_nm": {"ε1": -0.54, "ε2": 10}, "dip_in_reflectance": {"wavelength_nm": 430, "reflectance_percent": 37}, "interband_ε2": {"0.5 eV": 44, "0.75 eV": 32, "1 eV": 21, "1.25 eV": 16, "1.5 eV": 13, "2 eV": 10, "3 eV": 10, "5 eV": 14}, "plasmonic_quality_−ε1/ε2_at_633_nm": 0.05, "colour_CIELAB": {"L*": 70, "a*": 1, "b*": 4, "C*": 4}, "sunlight_absorbed_by_an_opaque_piece_percent": 42, "daylight_through_a_10_nm_film_percent": 38, "width_of_hyperbolic_range_eV": 0.0, "absorption_of_a_small_sphere_in_water_um2_per_um3": {"400 to 700 nm": 17, "700 to 1350 nm": 7.4}, "mean_interband_ε2_from_800_to_2500_nm": 24}, "structure": {"cell": {"a": 3.201, "c": 6.391}, "sites": [["Sc", "2g", 0, 0, 0.245], ["Ru", "1c", 0.5, 0.5, 0], ["Rh", "1d", 0.5, 0.5, 0.5]], "relaxed_in": "r²SCAN", "starting_structure": "a calculated one from the Alexandria database"}, "ground_state": {"method": "r²SCAN", "program": "dft", "energy_above_hull_meV_per_atom": 0, "magnetic_order": "none"}, "notes_on_the_results": {"notes": ["The free electrons' plasma energy is 5.99 eV (5.9 across c and 6.1 along c). The mean ε₁ first rises through zero at 2.00 eV, but with an ε₂ of 10 that is too damped to count as a plasmon. The lowest zero that is sharp, or has little loss, is the plasmon at 10.93 eV.", "Up to 8 eV, the mean ε₂ of the transitions between bands has a local peak of 22 at 4.2 eV. It is already over 1 at 0.3 eV, the lowest energy that is looked at, so no onset is given. A clear window, in which it stays under 1 just above the plasmon, is looked for only where the plasmon lies under 5 eV.", "At 633 nm, by axis, ε is 0.87 + 10i across c and −3.4 + 11i along c. Depending on the polarisation, it reflects 41% across c and 51% along c, a contrast of 10 points.", "Between 0.5 and 5 eV, a small sphere of it in water absorbs with its most prominent peak at 2.05 eV, where its cross-section for each volume is 18 μm² per μm³ and ε is −1.7 + 9.5i for the polarisation that absorbs most. By 5 eV that cross-section has risen further, to 37. The sphere's plasmon needs ε₁ near −3.5 and a small ε₂.", "From 1.91 eV to 2.13 eV, ε₁ is negative for one polarisation and positive for another. But to count as hyperbolic it has to be larger in size than ε₂ in both, and no such range is 0.05 eV wide. Within that stretch it comes nearest at 2.05 eV, where ε is 1.9 + 11i across c and −1.7 + 9.5i along c."]}, "run_times": {"this_property": ["r²SCAN single point with independent-particle optics (4 atoms, 968 k-points, 484-point k-mesh for the optics, 69 bands, k·p interpolation between the k-points): 34 s on 4 vCPUs (AMD EPYC)."]}}